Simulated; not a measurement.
{"formula": "Na6Be2O5", "space_group": "P4_2/mnm", "property": "refractive index and optical absorption", "method": {"name": "r²SCAN by independent particles, moved to HSE06's gap, without excitons, local fields, phonons or spin–orbit coupling", "program": "dft", "known_error": "In our tests on 54 crystals with direct gaps over 1.2 eV, it missed the refractive index measured below the gap by 3% on average, while Abbe numbers were about a quarter too high, and absorption near the edge was often only half the measured."}, "notes": ["The onsets share the error of HSE06's gap. In our tests on 150 semiconductors to which it gave 1 to 4 eV, HSE06 missed the measured gap by 0.3 eV on average, and was up to about 1 eV too narrow in ionic ones.", "Coordinates of k are in the reciprocal axes of the conventional cell.", "The remaining notes are on the crystal's structure and ground state.", "The gap in r²SCAN is typically 20 to 30% too narrow, by our tests."], "structure": {"cell": {"a": 5.629, "c": 10.188}, "sites": [["Na", "4d", 0, 0.5, 0.25], ["Na", "4e", 0, 0, 0.2205], ["Na", "4f", 0.3377, 0.3377, 0], ["Be", "4g", 0.1957, 0.8043, 0], ["O", "2a", 0, 0, 0], ["O", "8j", 0.2101, 0.2101, 0.3677]], "relaxed_in": "r²SCAN", "starting_structure": "a guess, made by putting other elements into another crystal's structure, and relaxing or resizing it with learned potentials"}, "values": {"refractive_index_at_long_wavelengths": 1.57, "electronic_permittivity": 2.47, "refractive_index_at_589_nm": 1.6, "refractive_index_at_589_nm_by_polarisation": {"across c": 1.6, "along c": 1.59}, "birefringence_at_long_wavelengths": 0.015, "birefringence_at_589_nm": 0.017, "abbe_number": 29, "onset_of_direct_absorption_at_1_per_μm_eV": 4.09, "onset_above_band_gap_eV": 0.51, "onset_of_direct_absorption_at_10_per_μm_eV": 5.14, "direct_absorption_at_589_nm_per_μm": 0, "efficiency_of_an_ideal_solar_cell_0.5_μm_thick_by_direct_absorption_percent": 0.0}, "ground_state": {"method": "r²SCAN", "program": "dft", "energy_above_hull_meV_per_atom": 0, "magnetic_order": "none"}, "notes_on_the_results": {"notes": ["Every transition is moved up by 0.98 eV, which makes the least direct gap 3.88 eV, as in HSE06. The band gap in HSE06 is 3.58 eV, and without phonons nothing is absorbed between the two.", "The transition across r²SCAN's least direct gap, at a point near k = (0.04, 0.04, 0), is forbidden or nearly so: its Kane energy 2|p|²/m is under 0.01 eV. The first transition at that point whose mean Kane energy is 1 eV or more lies 0.23 eV higher.", "Some polarisation reaches 1 per μm at 4.07 eV, and at 4.27 eV all of them do, a spread of 0.20 eV. By axis, it is first reached at 4.07 eV across c and 4.27 eV along c.", "Up to 11 eV, the mean ε₂, smoothed by 0.1 eV, has a peak of 3.1 at 8.7 eV."]}, "run_times": {"this_property": ["HSE06 single point with band energies (26 atoms, 32 k-points, bands at 2 k-points): 27 s on 16 vCPUs (Intel Xeon).", "r²SCAN single point with independent-particle optics (26 atoms, 75 k-points, 161 bands, k·p interpolation between the k-points): 71 s on 4 vCPUs (Intel Xeon).", "r²SCAN single point with independent-particle optics (26 atoms, 75 k-points, 1 k-point for the optics, 40 empty bands): 21 s on 4 vCPUs (Intel Xeon).", "Together these used 13 vCPU-minutes."]}}